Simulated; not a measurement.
{"formula": "Nb6Fe7", "space_group": "R-3m", "property": "plasma frequency and Fermi velocity", "method": {"name": "r²SCAN", "program": "The DFT code and BoltzTraP2 26.3.1", "known_error": "In our tests on 28 metals, its plasma frequencies missed the measured ones by 13% in the median and were mostly too high, most of all in the magnets Fe and FeSn, at 1.7 and 2.6 times the measured."}, "notes": ["BoltzTraP2 interpolated the bands from 3698 irreducible k-points. The sums over the Fermi surface are at 300 K, without spin–orbit coupling. The plasma frequency is Drude's, unscreened. All electrons are taken to have one mean free path λ, which isn't calculated. Correlations that make electrons heavier are left out.", "These are the figures of the magnetic order that is given, and can change much with that order.", "The remaining notes are on the crystal's structure and ground state.", "r²SCAN can give a metal moments that are too large, or that the real one lacks, and can choose the wrong order."], "structure": {"cell": {"a": 4.924, "c": 26.892}, "sites": [["Nb", "6c", 0, 0, 0.1683], ["Nb", "6c", 0, 0, 0.3491], ["Nb", "6c", 0, 0, 0.4528], ["Fe", "3a", 0, 0, 0], ["Fe", "18h", 0.1673, 0.8327, 0.9252]], "relaxed_in": "r²SCAN", "starting_structure": "a calculated one from the Materials Project"}, "values": {"plasma_frequency_eV": 2.35, "rms_fermi_velocity_1e5_m_per_s": 1.96, "resistivity_times_mean_free_path_1e-16_ohm_m2": 19.0, "lowest_plasma_frequency_eV": 1.48, "highest_plasma_frequency_eV": 2.68, "resistivity_times_mean_free_path_along_best_axis_1e-16_ohm_m2": 14.8, "resistivity_times_mean_free_path_along_worst_axis_1e-16_ohm_m2": 43.7}, "ground_state": {"method": "r²SCAN", "program": "dft", "energy_above_hull_meV_per_atom": 0, "magnetic_order": "antiferromagnetic"}, "notes_on_the_results": {"notes": ["The plasma frequency is 2.68 eV in the ab plane and 1.48 along c, with a root mean square of 2.35.", "The resistivity times λ is 14.8 × 10⁻¹⁶ Ω m² in the ab plane and 43.7 along c, with a harmonic mean of 19.0."]}, "run_times": {"this_property": ["r²SCAN single point with band energies, 35 runs (26 atoms, 256 k-points, spin-polarised): from 1.8 min (bands at 28 k-points) to 6.8 min (bands at 234 k-points) on 16 vCPUs, summing to 2.4 h.", "BoltzTraP2, band interpolation and Boltzmann transport, 5 runs (26 atoms, 28 bands): from 7 s (72 irreducible k-points) to 25 s (1,169 irreducible k-points) on 4 vCPUs (Intel Xeon), summing to 60 s.", "BoltzTraP2, band interpolation and Boltzmann transport (26 atoms, 28 bands, 3,698 irreducible k-points): 94 s on 32 vCPUs (AMD EPYC).", "Together these used 40 vCPU-hours."]}}